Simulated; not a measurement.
{"step": "B2* → 2 B*", "face": "CoSi₂(111)", "about": "Part of a survey of atoms and small clusters of C, B, Si and P, some with N or O, which a precursor or co-reactant might leave in the thermal atomic layer deposition of CoSi2 on itself. The slab was cut from the crystal at rev-vdW-DF2's lattice (a = 5.349 Å), and is 10.7 Å thick, with its lowest 50% of atoms held and Si outermost. In rev-vdW-DF2 it had the lowest surface energy of 18 endings of 9 low-index faces that aren't polar, each in its smallest cell, at chemical potentials midway between those of the film's equilibria with its two neighbouring solids. In rev-vdW-DF2's tests of this slab with Cl, CO and an adatom, a finer k-mesh than the energies' moved an energy of adsorption by up to 0.02 eV (1.6%), a wider cell (where the site was the same) by 0.01 eV (1.2%), and more held layers by 0.09 eV (7.5%), where the percentages are of those energies' mean size.", "method": "Plane-wave PAW DFT in our DFT code. rev-vdW-DF2 made the structures and vibrations, from starts that learned potentials proposed, and r²SCAN+rVV10, optB88-vdW and RPBE are single points on those structures. optB88-vdW is close kin to rev-vdW-DF2, so their agreement shows little, and RPBE has no dispersion, so it binds large fragments too weakly. A star marks what is adsorbed. Each fragment is alone in its cell on a clean face, where a film that grows is crowded and rough. Energies are electronic, with no zero-point energy unless they say so. The slab is Co36Si72, with its lowest 54 atoms held, in a cell of 1.12 nm² by 25 Å, with a dipole correction. Its k-mesh is 2×2 shifted for structures and 3×3 shifted for energies, which are extrapolated from a Gaussian smearing of 0.2 eV. Each energy had a search for lower electronic states. rev-vdW-DF2's also tested for a magnet, and the other methods have spin only where it found one. Wavenumbers are with the slab held still, so by the reduced mass the stretch of a bond to one of its atoms is too low, by up to about half where that atom is much the lighter. Reactants and products are each at their lowest found, and apart, from runs that aren't among those timed here. Atoms count as bonded within 1.22 times the sum of their covalent radii plus 0.1 Å, and hollows of different stacking aren't told apart.", "search": "The learned potential PET-MAD began 18 scans and 40 guesses with the bonds half made, and refined the lowest, which it also tried at 24 other places. Another learned potential climbed from 32 copies of the lowest tops. DFT tried 3 of the lowest paths, and a lower one may exist. Moves between sites and conformers are taken to be faster than the step. One calculator jumped between all these structures, which is the likely cause of any warning on its trajectory's energy.", "known_errors": ["Against 15 barriers of small molecules on Ru, Rh, Ir and NiAl, derived from measurements (three are those of functionals that match molecular beams, one of them RPBE), the mean absolute error was 0.41 eV (46% of the mean size) in rev-vdW-DF2, 0.50 (55%) in r²SCAN+rVV10, 0.35 (39%) in optB88-vdW and 0.16 (18%) in RPBE. On average rev-vdW-DF2 put the 7 from the gas 0.56 eV (77%) too low, the 5 splittings on the surface 0.29 eV (31%) too low and the 3 recombinations 0.28 eV (22%) too high. In rev-vdW-DF2, 29 differences between them of over 0.2 eV (0.87 on average) were 58% off, and 86% had the right sign. So rev-vdW-DF2 missed our pass mark (0.2 eV and 25%, with differences under 50% off and 85% right in sign). RPBE met it. Trends between faces are barely tested. No measured case had a halogen, a precursor or a large ligand, or was on Mo or a silicide.", "No measured case had B, Si, P, a bare cluster or a C–C scission, and the error in an energy of formation grows with each atom.", "A random 162 steps were searched again on PET-MAD alone, about three times as hard and from another seed. In rev-vdW-DF2 its top was over 0.1 eV lower (about 14% of a typical barrier) in 24, and that much higher in 11. Only 10 of the lower ones were converged saddles that lead to the products, and those were at most 0.5 eV lower.", "As a test of the program alone, VASP made r²SCAN+rVV10 single points on the same structures for 1099 steps of smaller fragments without spin. Its barriers differed from our DFT code's by a mean 0.004 eV (0.6% of their mean size), and by at most 0.03."], "outcome": "The top is a saddle that was converged on DFT's forces, with a negative curvature along its mode. DFT relaxations from its two sides gave the structures before and after it. Those could stop at 0.05 eV/Å, so either may be a shelf and no true minimum.", "top_above_the_reactants_eV": {"rev-vdW-DF2": 1.63, "r²SCAN+rVV10": 1.95, "optB88-vdW": 1.58, "RPBE": 1.58, "range": "0.37 eV, 22% of their mean size (0.37 eV without RPBE)"}, "reaction_energy_eV": {"rev-vdW-DF2": 0.85, "r²SCAN+rVV10": 0.93, "optB88-vdW": 0.93, "RPBE": 0.56, "range": "0.37 eV, 45% of their mean size (0.08 eV without RPBE)", "signs": "agree"}, "rates": {"about": "By transition-state theory, at kT/h over the highest in free energy of the top and the two sides, with no tunnelling, diffusion or count of equivalent paths. Where two fragments meet, a constant is per site, and is to be multiplied by both coverages. The adsorbate's atoms vibrate harmonically on a rigid slab, with imaginary modes and those under 50 cm⁻¹ raised to that, which understates the entropy of what is loosely bound.", "°C": [200, 300, 400], "forward": {"rev-vdW-DF2_zero_point_change_to_the_top_eV": -0.05, "rev-vdW-DF2_prefactor_over_the_top_at_300_°C_per_s": "7.3e+12", "log10_rate_constant_per_s": {"rev-vdW-DF2": [-4.0, -1.1, 1.1], "r²SCAN+rVV10": [-7.5, -3.9, -1.3], "optB88-vdW": [-3.5, -0.6, 1.4], "RPBE": [-3.5, -0.6, 1.4], "range": [4.0, 3.3, 2.7], "range_without_RPBE": [4.0, 3.3, 2.7]}}, "backward": {"rev-vdW-DF2_zero_point_change_to_the_top_eV": 0.01, "rev-vdW-DF2_prefactor_over_the_top_at_300_°C_per_s": "2.6e+12", "log10_rate_constant_per_s": {"rev-vdW-DF2": [3.9, 5.4, 6.4], "r²SCAN+rVV10": [1.4, 3.3, 4.7], "optB88-vdW": [5.4, 6.6, 7.4], "RPBE": [1.4, 3.3, 4.6], "range": [4.0, 3.3, 2.8], "range_without_RPBE": [4.0, 3.3, 2.7]}}}, "in_rev-vdW-DF2": {"apart": {"B2*": "B to 2 Co and 3 Si (×2)", "B*": "B to 3 Co and 4 Si"}, "along_the_path": {"before": {"eV_against_the_top_on_the_structures_mesh": -1.66, "parting_B1–B2_Å": 1.61, "bonded": "B to 2 Co and 3 Si (×2)"}, "top": {"eV_against_the_top_on_the_structures_mesh": 0.0, "parting_B1–B2_Å": 2.54, "bonded": "B to 1 Co and 3 Si; B to 2 Co and 4 Si"}, "after": {"eV_against_the_top_on_the_structures_mesh": -0.12, "parting_B1–B2_Å": 2.84, "bonded": "B to 1 Co and 3 Si; B to 2 Co and 4 Si"}}, "at_the_top": {"bonds_to_the_slab_Å": {"B1–Co(s)": [1.92], "B1–Si(s)": [2.02, 2.02, 2.46], "B2–Si(s)": [1.98, 2.05, 2.44, 2.44], "B2–Co(s)": [2.01, 2.01]}, "bader_charge_e": -1.88, "bader_charges_e": {"B1": -0.97, "B2": -0.91}, "work_function_eV": {"clean": 5.15, "with_it": 5.04}, "d_band_centre_of_the_bonded_atoms_when_clean_eV": -1.26, "largest_move_of_a_slab_atom_Å": 0.49, "wavenumbers_cm-1": "129 431 451 529 544 580", "structure_Å": "B1 0.00 0.00 0.77; B2 -2.16 1.25 0.30; Co(s) 0.35 -0.20 -1.11; Si(s) 2.07 -1.19 0.17; Si(s) 0.18 1.94 0.24; Si(s) -1.59 -1.12 0.24; Si(s) -1.57 0.91 -1.63; Co(s) -3.50 0.00 -0.55; Co(s) -1.75 3.03 -0.55; Si(s) -3.88 2.24 0.21"}}, "doubts": ["Some of these results are doubtful; see the notes after them."], "notes_on_the_results": {"doubts": ["On a rigid slab the saddle has no imaginary mode, so its lowest one is left out of the rates."]}, "run_times": ["a search for a fragment's poses with the learned potential PET-MAD (110 atoms): 380 s on 16 vCPUs (Intel Xeon).", "a search for a step's saddles with the learned potential PET-MAD (110 atoms): 721 s on 16 vCPUs (AMD EPYC).", "rev-vdW-DF2 search for a saddle and its ends in our DFT code, with the learned potential PET-MAD choosing the steps, 2 runs (110 atoms): 489 to 587 s each on 16 vCPUs (AMD EPYC).", "rev-vdW-DF2 relaxation of a slab in our DFT code (108 atoms): 32 s on 16 vCPUs (AMD EPYC).", "rev-vdW-DF2 single point on a slab in our DFT code, with a search for lower electronic states, 3 runs (108 to 110 atoms): 21 to 1,028 s each on 16 vCPUs (AMD EPYC, Intel Xeon).", "r²SCAN+rVV10 single point on a slab in our DFT code, with a search for lower electronic states, 2 runs (108 to 110 atoms): 135 to 474 s each on 16 vCPUs (AMD EPYC, Intel Xeon).", "optB88-vdW single point on a slab in our DFT code, with a search for lower electronic states, 2 runs (108 to 110 atoms): 38 to 102 s each on 16 vCPUs (AMD EPYC, Intel Xeon).", "RPBE single point on a slab in our DFT code, with a search for lower electronic states, 2 runs (108 to 110 atoms): 31 to 33 s each on 16 vCPUs (AMD EPYC).", "searches for saddles and their ends with a learned potential, and not DFT (110 atoms): 8 s on one shared H100.", "rev-vdW-DF2 force constants of an adsorbate by finite differences in our DFT code (110 atoms): 172 s on 16 vCPUs (AMD EPYC)."]}